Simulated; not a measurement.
{"formula": "LiBr", "space_group": "Fm-3m", "property": "the optical frequencies, with the atoms that move in each", "method": {"name": "lattice dynamics at Γ, starting from the crystal as relaxed in PBEsol", "program": "our DFT code", "run_in": "PBEsol", "as_run": ["Our DFT code calculated the vibrations at Γ by perturbation theory in PBEsol, for the relaxed crystal."], "in_general": "The harmonic frequencies at the zone centre of the primitive cell are calculated in the ground state's own method and magnetic order, for a metal or an insulator. They leave out the longitudinal shift, anharmonicity and the rest of the zone, so they can't show that a crystal is stable. Against 15 or more crystals' measurements, r²SCAN's and HSE06's highest frequency was typically 2 or 3% off, more if soft. Our DFT code gives the force constants, or VASP the forces on displaced atoms, from which our own scripts take them. The scripts impose the crystal's symmetry and the acoustic sum rule, and find the modes."}, "notes": ["Our DFT code calculated the vibrations at Γ by perturbation theory in PBEsol, for the relaxed crystal."], "values": {"lowest_optical_vibration_at_Γ_in_cm⁻¹": 179, "highest_vibration_at_Γ_without_the_longitudinal_shift_in_cm⁻¹": 179}, "structure": {"cell": {"a": 5.413}, "sites": [["Li", "4a", 0, 0, 0], ["Br", "4b", 0.5, 0.5, 0.5]], "relaxed_in": "PBEsol", "starting_structure": "a measured one from the Crystallography Open Database"}, "notes_on_the_results": {"notes": ["Optical vibrations at Γ in cm⁻¹: 179 (×3). Its kinetic energy is 92% Li. In a polar crystal these are the transverse frequencies.", "Each element's frequency in cm⁻¹, if one of its atoms moved in every primitive cell, all in step, with the other atoms held, as a root mean square over sites and directions: Li 171 and Br 50. That leaves out the forces between an atom and its own copies, the nearest 3.8 Å away, so an atom that moved alone could be far faster. The root mean square of all the frequencies at Γ, with the three acoustic ones as zero, is 126 cm⁻¹."]}, "run_times": {"this_calculation": ["Our DFT code, PBEsol DFPT Γ-point phonons with their ground state (2 atoms, 6×6×6 k-mesh): 1 s on 4 vCPUs (Intel Xeon)."]}}